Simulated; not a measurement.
{"fragment": "H", "formula": "H", "covered_by": "N(CH3)2*, 5 in the cell, or 4.0 a nm²", "face": "tetragonal WSi₂(112)", "about": "Part of a network of reactions for the thermal atomic layer deposition of WSi2 on itself. The slab was cut from the crystal at rev-vdW-DF2's lattice (a = 3.226, c = 7.858 Å), and is 8.4 Å thick, with its lowest 57% of atoms held and Si outermost. In rev-vdW-DF2 it had the lowest surface energy of 19 endings of 9 low-index faces that aren't polar, each in its smallest cell, at chemical potentials midway between those of the film's equilibria with its two neighbouring solids. In rev-vdW-DF2's tests of this slab with Cl, CO and an adatom, a finer k-mesh than the energies' moved an energy of adsorption by up to 0.005 eV (0.3%), a wider cell (where the site was the same) by 0.04 eV (2.4%), and more held layers by 0.09 eV (5.5%), where the percentages are of those energies' mean size. Its outer atoms shift off their symmetric places, in patterns that lie within 0.02 eV a cell of one another. The film is taken to be this form of the crystal, though it may grow in another, or be amorphous.", "method": "Plane-wave PAW DFT in our DFT code. rev-vdW-DF2 made the structures and vibrations, from starts that learned potentials proposed, and r²SCAN+rVV10, optB88-vdW and RPBE are single points on those structures. optB88-vdW is close kin to rev-vdW-DF2, so their agreement shows little. RPBE has no dispersion, so it binds large fragments too weakly, to the slab and to each other. A star marks what is adsorbed. Energies are electronic, with no zero-point energy unless they say so. PET-MAD ran with D3 dispersion. The slab is W24Si60, with its lowest 48 atoms held, in a cell of 1.24 nm² by 25 Å, with a dipole correction. Its k-mesh is 2×2 shifted for structures and 3×3 for energies, which are extrapolated from a Gaussian smearing of 0.2 eV. Each energy had a search for lower electronic states. rev-vdW-DF2's also tested for a magnet, and the other methods have spin only where it found one. In a bond or a structure the slab's atoms are marked (s) and the layer's (l), and z is from the slab's highest atom under the layer alone. Atoms count as bonded within 1.22 times the sum of their covalent radii plus 0.1 Å, and hollows of different stacking aren't told apart. Wavenumbers are with the slab held still, so by the reduced mass the stretch of a bond to one of its atoms is too low, by up to about half where that atom is much the lighter. The layer is held still too, so the stretch of a heavy atom's bond to one of its light atoms can be several times too low. The layer's copies are spectators, and whatever the equation names is added to them. Every structure has that same count, which stay whole on the slab but are arranged anew, and its energy is taken against the layer alone, as its own search arranged it, which needn't be the lowest way. What is added can squeeze the spectators into the rest of a small cell, which can cost more than on a wide face at this coverage. Only a metal atom that is added, bare or in a complex, may bond to spectators, and not if one of its ligands is their like. Any other bond to one counts as another species, and so as another step. Whether such a layer would form, or last at a process's temperature, isn't tested here.", "the_layer_alone_in_rev-vdW-DF2": {"copies_by_their_bonds": {"N to 1 Si": 5}}, "known_errors": ["Against 9 binding energies of H, O and small molecules on Ru, Rh and Ir, derived from measurements, the mean absolute error was 0.33 eV (29% of the mean size) in rev-vdW-DF2, 0.49 (43%) in r²SCAN+rVV10, 0.33 (29%) in optB88-vdW and 0.29 (25%) in RPBE. In rev-vdW-DF2, all of them were too strong. RPBE's error is mostly that of NH₃ and two alkanes, which it binds too weakly or not at all. In rev-vdW-DF2, 7 differences between them of over 0.2 eV (0.61 on average) were 25% off, and 100% had the right sign. So rev-vdW-DF2 missed our pass mark (0.2 eV and 25%, with differences under 50% off and 85% right in sign). Trends between faces are barely tested. No measured case had a halogen, a precursor or a large ligand, or was on Mo or a compound.", "That check is of clean faces. Among spectators only two values were checked, water's binding among O on Ru and CO's barrier to burning among O on Rh (with 0.44 of a layer, against the measured 0.5), and the mean absolute error was 0.18 eV (20% of the mean size) in rev-vdW-DF2, 0.33 (37%) in r²SCAN+rVV10, 0.18 (21%) in optB88-vdW and 0.27 (30%) in RPBE. These are too few for a pass.", "A lower arrangement may exist. A fragment that is no step's reactant has seldom had such a start.", "Of 161 random states and tops on covered faces, a search twice as long from another seed found one lower by over 0.1 eV for 29 (18%), by 1.12 eV at most, and only a higher one for 25. It found one for 1 of the 2 that had none.", "In 14 random cases with no spin in the narrower cells, VASP's r²SCAN+rVV10 gave the saddles' heights over their two ends within 0.008 eV of this program's on average (1.0% of their mean size), and 0.04 eV at worst."], "search": "The learned potential PET-MAD relaxed 68 starts, and then 32 changes to the lowest. Some were set aside, as a spectator broke up (7 starts); it bonded to a spectator (1 start). Another learned potential relaxed the lowest again. DFT relaxed 5 of the proposed structures.", "reaction": "0.5 H2(g) → H*", "its_energy_eV": {"covered": {"rev-vdW-DF2": -0.47, "r²SCAN+rVV10": -0.52, "optB88-vdW": -0.49, "RPBE": -0.37, "range": "0.15 eV, 32% of their mean size (0.05 eV without RPBE)", "signs": "agree"}, "clean": {"rev-vdW-DF2": -0.57, "r²SCAN+rVV10": -0.68, "optB88-vdW": -0.58, "RPBE": -0.52}}, "rise_from_the_clean_face_eV": {"rev-vdW-DF2": 0.1, "r²SCAN+rVV10": 0.16, "optB88-vdW": 0.09, "RPBE": 0.15, "range": "0.07 eV, 56% of their mean size (0.07 eV without RPBE)", "signs": "agree"}, "in_rev-vdW-DF2": {"bonded": "H to 1 Si", "bonded_on_the_clean_face": "H to 1 Si", "bonds_to_the_slab_Å": {"H1–Si(s)": [1.52]}, "bader_charge_e": -0.64, "work_function_eV": {"the_layer_alone": 3.69, "with_it": 3.75}, "wavenumbers_cm-1": "512 629 1947", "to_the_nearest_spectators_Å": ["H1–H(l) 2.39", "H1–H(l) 2.57", "H1–H(l) 2.85"], "structure_Å": "H1 0.00 0.00 1.47; Si(s) 0.03 0.08 -0.05; H(l) -1.81 -1.52 1.83; H(l) -1.39 2.00 2.30; H(l) 1.29 2.36 2.40"}, "run_times": ["a search for a fragment's layers with the learned potential PET-MAD (165 atoms): 5,395 s on 16 vCPUs (AMD EPYC).", "anneals by molecular dynamics, and relaxations with a learned potential, and not DFT (129 atoms): 86 s on one shared H100.", "relaxations with a learned potential, and not DFT, 2 runs (129 to 130 atoms): 1 to 2 s each on one shared H100.", "rev-vdW-DF2 relaxation of a slab in our DFT code, 9 runs (129 to 130 atoms): 99 to 642 s each on 16 vCPUs (AMD EPYC, Intel Xeon).", "rev-vdW-DF2 single point on a slab in our DFT code, with a search for lower electronic states, 3 runs (129 to 130 atoms): 35 to 362 s each on 16 vCPUs (AMD EPYC, Intel Xeon).", "a search for a fragment's poses with the learned potential PET-MAD (85 atoms): 98 s on 16 vCPUs (AMD EPYC).", "a search for a fragment's poses among spectators with the learned potential PET-MAD (130 atoms): 562 s on 16 vCPUs (AMD EPYC).", "r²SCAN+rVV10 single point on a slab in our DFT code, with a search for lower electronic states, 2 runs (129 to 130 atoms): 111 to 169 s each on 16 vCPUs (AMD EPYC).", "optB88-vdW single point on a slab in our DFT code, with a search for lower electronic states, 2 runs (129 to 130 atoms): 37 to 59 s each on 16 vCPUs (AMD EPYC).", "RPBE single point on a slab in our DFT code, with a search for lower electronic states, 2 runs (129 to 130 atoms): 32 to 60 s each on 16 vCPUs (AMD EPYC).", "rev-vdW-DF2 force constants of an adsorbate by finite differences in our DFT code (130 atoms): 125 s on 16 vCPUs (Intel Xeon)."]}